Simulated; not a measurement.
{"formula": "Y5Sc", "space_group": "P-62m", "property": "plasma frequency and Fermi velocity", "method": {"name": "r²SCAN", "program": "The DFT code and BoltzTraP2 26.3.1", "known_error": "In our tests on 28 metals, its plasma frequencies missed the measured ones by 13% in the median and were mostly too high, most of all in the magnets Fe and FeSn, at 1.7 and 2.6 times the measured."}, "notes": ["BoltzTraP2 interpolated the bands from 112 irreducible k-points. The sums over the Fermi surface are at 300 K, without spin–orbit coupling. The plasma frequency is Drude's, unscreened. All electrons are taken to have one mean free path λ, which isn't calculated. Correlations that make electrons heavier are left out.", "These are the figures of the magnetic order that is given, and can change much with that order.", "The remaining notes are on the crystal's structure and ground state.", "r²SCAN can give a metal moments that are too large, or that the real one lacks, and can choose the wrong order."], "values": {"plasma_frequency_eV": 2.54, "rms_fermi_velocity_1e5_m_per_s": 3.3, "resistivity_times_mean_free_path_1e-16_ohm_m2": 26.4, "lowest_plasma_frequency_eV": 2.0, "highest_plasma_frequency_eV": 3.37, "resistivity_times_mean_free_path_along_best_axis_1e-16_ohm_m2": 15.4, "resistivity_times_mean_free_path_along_worst_axis_1e-16_ohm_m2": 41.0, "spin_polarisation_of_current_percent": -13}, "structure": {"cell": {"a": 6.211, "c": 5.779}, "sites": [["Y", "2c", "1/3", "2/3", 0], ["Y", "3g", 0.3235, 0, 0.5], ["Sc", "1a", 0, 0, 0]], "relaxed_in": "r²SCAN", "starting_structure": "a calculated one from the Open Quantum Materials Database"}, "ground_state": {"method": "r²SCAN", "program": "dft", "energy_above_hull_meV_per_atom": 20, "magnetic_order": "ferromagnetic"}, "notes_on_the_results": {"notes": ["The plasma frequency is 2.00 eV in the ab plane and 3.37 along c, with a root mean square of 2.54.", "The resistivity times λ is 41.0 × 10⁻¹⁶ Ω m² in the ab plane and 15.4 along c, with a harmonic mean of 26.4.", "The mean plasma frequency is 1.67 eV for the majority spin and 1.91 eV for the minority spin, which add in squares. In these sums the two spins have 0.27 and 0.46 states per eV and atom, with root-mean-square velocities of 3.58 and 3.12 × 10⁵ m/s. With one relaxation time, the current's spin polarisation is 13%, in favour of the minority spin."]}, "run_times": {"this_property": ["r²SCAN single point with band energies, 3 runs (6 atoms, 640 k-points, spin-polarised): from 17 s (bands at 50 k-points) to 40 s (bands at 320 k-points) on 16 vCPUs (AMD EPYC), summing to 81 s.", "BoltzTraP2, band interpolation and Boltzmann transport, 2 runs (6 atoms): 6 s (18 bands, 50 irreducible k-points) and 6 s (17 bands, 112 irreducible k-points) on 4 vCPUs (AMD EPYC).", "Together these used 22 vCPU-minutes."]}}